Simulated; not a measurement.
{"title": "Selective deposition: binding and first reactions of HCOOH [formic acid] on bare Mo(110)", "notation": "A star marks what is bound to the surface.", "series": [{"series": "Selective deposition: HCOOH [formic acid] on each surface", "what_changes": "the surface"}, {"series": "Selective deposition: each inhibitor on bare Mo(110)", "what_changes": "the inhibitor"}], "method": {"slab": "The slab was cut from the bulk crystal, with 4 atomic layers. The lowest 2 are held at the bulk's places. For this record DFT relaxed all but the 32 held atoms of the slab's 64 (Mo₆₄), in a periodic cell of 10.89 by 10.89 Å at 109° (1.12 nm²) that is 25 Å high.", "dft": "Plane-wave PAW DFT, with a cutoff of 540 eV (around which the plane waves fade out), a 3×3 mesh of k-points centred on Γ, Gaussian smearing of 0.2 eV and a dipole correction. Each gas is one molecule in a box, at the same cutoff. Structures were converged on r²SCAN+rVV10's own forces, to 0.03 eV/Å unless a doubt says otherwise, by our optimiser, in which a learned potential only chooses the next point. Each energy is then a single point with a search for lower electronic states, magnetic ones included. The values in optB88-vdW, rev-vdW-DF2 and RPBE are such single points on r²SCAN+rVV10's structures, and not those methods' own minima or saddles. RPBE has no dispersion term, so can put a state that dispersion binds, as it does a large adsorbed molecule, far too high.", "search_for_poses": "Poses of the whole molecule were proposed by the learned potential PET-MAD-S 1.6.0 and another learned potential, from 208 starts and by brief heating. DFT relaxed 6 of the lowest. The bound state is the lowest that stayed whole, of those and of the reactions' own starts, and a lower one may exist.", "search_for_reactions": "The sorts of reaction were chosen by rule, from the molecule's groups and the face's sites. Each was searched with the potential PET-MAD (PET-MAD-S 1.6, learned from r²SCAN without spin), with D3(BJ) added, from many docked starts at a few sites of each kind and from the lowest poses, by climbing from half-made bonds and by driving them. DFT followed the likeliest paths of the likeliest sorts, going by their tops and by how firmly their products are held. A product is its own path's, and a lower one may lie at another site. A saddle has a negative curvature in DFT, and was followed down on both sides. No barrier was searched for between the gas, the bound state and a path's own start. A lower path, or another reaction altogether, may exist.", "warnings": "The optimiser's points go through the program's interface for dynamics, which can warn of a trajectory's energy whenever the search jumps to an unrelated structure. A real change of electronic state at a given structure shows against its single point, and is then listed as a doubt.", "states": "All of these are r²SCAN+rVV10's, unless a key names another method. An atom's number is its place in the cell, and a bonded neighbour is any atom within about 1.3 times the sum of the covalent radii, which at a saddle can be a mere contact. Energies count from the surface before the step, with any arriving gas far away. An imaginary wavenumber is from DFT's curvature along a direction that the optimiser's model gave, so its size is a lower limit. Where a molecule has no bound empty level, its LUMO is a state of its box. A d band's centre is taken from 10 eV below the Fermi level to 5 eV above. The dipole is the whole cell's, and is positive where its positive end is on top. Lists of vibrations hold the other atoms still, and so can give a smaller imaginary one. Positions are those of the molecule and the atoms that hold it, with the vacuum along +z."}, "known_errors": ["This method's transition states missed our check against measurements: r²SCAN+rVV10 put 18 of 19, mostly of small molecules on silicon and metals, lower against the gas than experiments do, and was off by 0.38 eV on average (76% of their mean size, or 3.7 decades in a rate at 250 °C), and rev-vdW-DF2 by 0.30 eV (59%). A second check judged r²SCAN+rVV10's mean errors by pass marks that we fixed beforehand. Its measurements are mostly of small molecules, and its desorptions mostly of weakly bound ones, near 200 K. The 55 free-energy barriers to desorption from metals were 22% off, mostly too high, which passes, but is no better than guessing one value for all (rev-vdW-DF2 was 30% off, mostly too low, and misses). Without Au and Ag r²SCAN+rVV10's error is 32%, which would miss. The 31 on bare oxides and graphite were 18% off, which passes (rev-vdW-DF2 was 29% off, and misses). The 20 prefactors of desorption were 1.5 decades off, mostly too high, which only just passes, but is no better than guessing one value for all. The 16 free-energy barriers to a first reaction on metals were 26% off, mostly too low, which misses (rev-vdW-DF2 was 26% off, mostly too low, and misses). The 14 free-energy barriers to a layer's decomposition on metals were 51% off, mostly too high, which misses, and is no better than guessing one value for all (rev-vdW-DF2 was 50% off, and misses). The worst was four times too high, in a perfect layer that left its fragments no free site, and 3 more layers gave no value. The 10 chances that a precursor reacts at a collision were 4.2 decades off, too high in 8, which misses, and is no better than guessing one value for all (rev-vdW-DF2 was 4.0 decades off, too high in 8, and misses). About half of those references are our estimates from the dose that saturates a face, whereas the calculation is for its best site. The 12 chances that H₂ or CH₄ reacts at a collision with a metal were 1.6 decades off, too high in 12, which passes (rev-vdW-DF2 was 1.0 decades off, too high in 10, and passes). The 43 full layers' densities were 27% off, which misses. On metals the outcome was right for 42 of 43 molecules that react on heating, and 18 of 27 that leave whole, which misses. Another 5 of its slowest cases hadn't ended. No rate was checked for a precursor of Mo, Ru or Hf, on a native oxide, or for any precursor on a layer.", "In r²SCAN+rVV10, 39 bound states moved by 0.02 eV on average (1% of the binding), and by 0.2 eV at most. The tops of 34 fastest reactions moved by 0.11 eV (11% of the barrier): four were lower by 0.1 to 0.5 eV, and three were higher, the worst by 0.8 and 1.2 eV. Once a slower reaction's top fell by 0.5 eV, which made it the fastest. Both searches share their potentials and their rules for sites, so they can miss the same path.", "Outside the rates, energies are electronic ones, extrapolated to no smearing, with no zero-point, thermal or entropy terms and no spin–orbit coupling. They hold for this slab and coverage, and the slab's size wasn't varied for this case.", "The face is one ideal slab, without steps, defects or impurities other than any that its description names, and it carries one such molecule in each cell.", "These are calculated steps on ideal slabs, and no forecast of whether or where a film grows, even where the methods agree. A rule that we built on such steps called 22 of 50 published cases of selective deposition rightly (44%), where always saying “no selectivity” gets 25."], "binding": {"value": {"quantity": "adsorption energy, which is negative where it binds. With its sign turned it's the barrier to desorption, if none lies in the way of adsorption", "eV": {"r²SCAN+rVV10": -1.94, "optB88-vdW": -1.71, "rev-vdW-DF2": -1.69, "RPBE": -0.66}, "agreement": "The slab's 3 methods with dispersion agree on the sign, and span 0.25 eV, or 13% of r²SCAN+rVV10's value. RPBE, without dispersion, has the same sign as r²SCAN+rVV10."}, "relaxed_poses_above_the_lowest_in_r²SCAN+rVV10_eV": "0.00, 0.00, 0.00, 0.01, 0.13, 0.23. These are the relaxations' own energies, before any search for a lower magnetic state.", "held_by": "1 bond between its C and the face's Mo and 3 bonds between its O and the face's Mo", "shortest_distances_Å": {"its C to the face's Mo": 2.2, "its O to the face's Mo": 2.13}, "its_most_stretched_bond": "C–O, by 18%", "states": {"the surface alone": {"bonded_neighbours_Å": {"Mo49": "10 Mo at 2.65 to 3.15", "Mo54": "10 Mo at 2.65 to 3.14"}, "bader_charges_e": {"Mo49": -0.07, "Mo54": -0.07}, "work_function_eV": 4.74, "d_band_centres_from_the_fermi_level_eV": {"Mo49": -0.34, "Mo54": -0.34}, "dipole_e_Å": 0.08}, "the free molecule": {"bonded_neighbours_Å": {"O65": "H68 0.97, C66 1.34", "C66": "H69 1.10, O67 1.20, O65 1.34", "O67": "C66 1.20"}, "bader_charges_e": {"O65": -1.15, "C66": 1.7, "O67": -1.21}, "homo_lumo_gap_eV": {"r²SCAN+rVV10": 6.06}}, "the bound molecule": {"bonded_neighbours_Å": {"Mo49": "O67 2.13, 10 Mo at 2.67 to 3.30", "Mo54": "C66 2.20, 10 Mo at 2.66 to 3.30", "O65": "H68 0.97, C66 1.46, Mo53 2.23", "C66": "H69 1.09, O67 1.41, O65 1.46, Mo54 2.20", "O67": "C66 1.41, Mo49 2.13, Mo50 2.17"}, "bader_charges_e": {"Mo49": 0.23, "Mo54": 0.2, "O65": -1.15, "C66": 0.65, "O67": -1.16, "sum over the atoms from the gas": -1.03}, "work_function_eV": 4.31, "dipole_e_Å": 0.33}}, "vibrations": {"method": "r²SCAN+rVV10, harmonic, with imaginary wavenumbers written as negative", "moving_atoms": "CH2O2", "zero_point_energy_less_the_reactants_eV": 0.0, "wavenumbers_per_cm": [3636, 3026, 1300, 1228, 1112, 885, 835, 576, 490, 464, 367, 324, 241, 168, 121]}, "positions_Å": "Mo49 3.60 5.07 12.61; Mo50 2.69 7.68 12.67; Mo53 6.40 5.09 12.73; Mo54 5.51 7.76 12.60; O65 5.74 5.66 14.78; C66 4.95 6.87 14.53; O67 3.63 6.48 14.21; H68 5.22 5.02 15.30; H69 4.94 7.46 15.45"}, "reactions": [{"sort": "scission of one of its C–H bonds", "equation": "HCOOH → CHO₂* + H*, by C–H scission", "reacting_bonds": {"where_the_path's_search_began": "at a C bonded to one H and two O, with the molecule's H brought to a Mo atom bonded to ten Mo, and its C to a Mo atom bonded to ten Mo", "bonds_to_break": ["C66–H69"], "pairs_that_the_search_drew_together": ["H69–Mo53", "C66–Mo52"]}, "outcome": "One saddle was found on the path.", "values": [{"quantity": "barrier, from the bound molecule to the highest saddle", "eV": {"r²SCAN+rVV10": 0.4, "optB88-vdW": 0.49, "rev-vdW-DF2": 0.41, "RPBE": 0.29}, "agreement": "The slab's 3 methods with dispersion span 0.09 eV, or 22% of r²SCAN+rVV10's value."}, {"quantity": "energy of the highest saddle, from the reactants apart", "eV": {"r²SCAN+rVV10": -1.53, "optB88-vdW": -1.22, "rev-vdW-DF2": -1.28, "RPBE": -0.37}, "agreement": "The slab's 3 methods with dispersion agree on the sign, and span 0.31 eV, or 20% of r²SCAN+rVV10's value. RPBE, without dispersion, has the same sign as r²SCAN+rVV10."}, {"quantity": "reaction energy with all the products on the surface, from the reactants apart", "eV": {"r²SCAN+rVV10": -2.39, "optB88-vdW": -2.03, "rev-vdW-DF2": -2.09, "RPBE": -1.14}, "agreement": "The slab's 3 methods with dispersion agree on the sign, and span 0.36 eV, or 15% of r²SCAN+rVV10's value. RPBE, without dispersion, has the same sign as r²SCAN+rVV10."}], "states": [{"state": "the path's start", "is": "a minimum", "energy_eV": -1.94, "lengths_Å": {"C66–H69": 1.09, "H69–Mo53": 2.92, "C66–Mo52": 2.96}, "bonded_neighbours_Å": {"Mo52": "O67 2.13, 10 Mo at 2.67 to 3.30", "Mo53": "C66 2.20, 10 Mo at 2.66 to 3.30", "C66": "H69 1.09, O67 1.41, O65 1.46, Mo53 2.20", "H69": "C66 1.09"}, "bader_charges_e": {"Mo52": 0.23, "Mo53": 0.2, "C66": 0.65, "H69": 0.04, "sum over the atoms from the gas": -1.03}, "work_function_eV": 4.31, "dipole_e_Å": 0.33, "other_bonds_since_the_reactants": "Mo49–O65, Mo52–O67, Mo53–C66 and Mo56–O67 formed"}, {"state": "the saddle", "is": "a saddle", "energy_eV": -1.53, "lengths_Å": {"C66–H69": 1.41, "H69–Mo53": 1.82, "C66–Mo52": 2.57}, "imaginary_wavenumber_per_cm": 548, "bonded_neighbours_Å": {"Mo52": "O67 2.21, C66 2.57, 10 Mo at 2.67 to 3.22", "Mo53": "H69 1.82, C66 2.12, 10 Mo at 2.64 to 3.22", "C66": "O67 1.35, O65 1.36, Mo53 2.12, Mo52 2.57", "H69": "Mo53 1.82"}, "bader_charges_e": {"Mo52": 0.22, "Mo53": 0.22, "C66": 0.89, "H69": -0.13, "sum over the atoms from the gas": -1.0}, "work_function_eV": 4.37, "dipole_e_Å": 0.3, "other_bonds_since_the_reactants": "Mo52–O67 and Mo56–O67 formed"}, {"state": "the path's end", "is": "a minimum", "energy_eV": -2.39, "lengths_Å": {"C66–H69": 3.1, "H69–Mo53": 1.98, "C66–Mo52": 2.42}, "bonded_neighbours_Å": {"Mo52": "O67 2.16, C66 2.42, 10 Mo at 2.66 to 3.25", "Mo53": "H69 1.98, C66 2.11, 10 Mo at 2.67 to 3.25", "C66": "O67 1.35, O65 1.36, Mo53 2.11, Mo52 2.42, Mo49 2.53", "H69": "Mo57 1.93, Mo53 1.98, Mo58 2.05"}, "bader_charges_e": {"Mo52": 0.25, "Mo53": 0.39, "C66": 0.71, "H69": -0.48, "sum over the atoms from the gas": -1.52}, "work_function_eV": 4.46, "dipole_e_Å": 0.24, "other_bonds_since_the_reactants": "Mo49–C66, Mo52–O67, Mo53–C66, Mo56–O67, Mo57–H69 and Mo58–H69 formed"}], "vibrations_at_its_top": {"method": "r²SCAN+rVV10, harmonic, with imaginary wavenumbers written as negative", "moving_atoms": "CH2O2", "zero_point_energy_less_the_reactants_eV": -0.14, "wavenumbers_per_cm": [3674, 1705, 1319, 1162, 1011, 849, 664, 525, 406, 357, 248, 232, 158, 93, -543]}, "positions_Å": {"the saddle": "Mo52 4.51 2.58 12.62; Mo53 6.35 5.22 12.64; Mo56 7.27 2.47 12.65; O65 4.92 4.59 15.44; C66 5.59 4.17 14.33; O67 5.88 2.85 14.33; H68 4.82 3.82 16.02; H69 6.84 4.81 14.34", "the path's end": "Mo49 3.62 5.13 12.65; Mo52 4.49 2.57 12.62; Mo53 6.37 5.23 12.64; Mo56 7.26 2.51 12.68; Mo57 9.10 5.11 12.60; Mo58 8.16 7.71 12.59; O65 4.68 4.63 15.27; C66 5.38 4.18 14.19; O67 5.81 2.89 14.31; H68 4.46 3.86 15.83; H69 7.82 6.04 13.72"}}, {"sort": "scission of its O–H bond", "equation": "HCOOH → O₂CH* + H*, by O–H scission", "reacting_bonds": {"where_the_path's_search_began": "with the molecule's H brought to a Mo atom bonded to ten Mo, and its O to a Mo atom bonded to ten Mo", "bonds_to_break": ["O65–H68"], "pairs_that_the_search_drew_together": ["H68–Mo55", "O67–Mo60"]}, "outcome": "One saddle was found on the path. The product has a lower form, which a learned potential found and DFT relaxed, and the way to it wasn't calculated. The reaction energy is that form's.", "values": [{"quantity": "barrier, from the bound molecule to the highest saddle", "eV": {"r²SCAN+rVV10": 0.62, "optB88-vdW": 0.68, "rev-vdW-DF2": 0.6, "RPBE": 0.59}, "agreement": "The slab's 3 methods with dispersion span 0.08 eV, or 13% of r²SCAN+rVV10's value."}, {"quantity": "energy of the highest saddle, from the reactants apart", "eV": {"r²SCAN+rVV10": -1.32, "optB88-vdW": -1.03, "rev-vdW-DF2": -1.1, "RPBE": -0.07}, "agreement": "The slab's 3 methods with dispersion agree on the sign, and span 0.29 eV, or 22% of r²SCAN+rVV10's value. RPBE, without dispersion, has the same sign as r²SCAN+rVV10."}, {"quantity": "reaction energy with all the products on the surface, from the reactants apart", "eV": {"r²SCAN+rVV10": -3.2, "optB88-vdW": -2.84, "rev-vdW-DF2": -2.85, "RPBE": -1.75}, "agreement": "The slab's 3 methods with dispersion agree on the sign, and span 0.36 eV, or 11% of r²SCAN+rVV10's value. RPBE, without dispersion, has the same sign as r²SCAN+rVV10."}], "states": [{"state": "the saddle", "is": "a saddle", "energy_eV": -1.32, "lengths_Å": {"O65–H68": 1.27, "H68–Mo55": 2.08, "O67–Mo60": 2.09}, "imaginary_wavenumber_per_cm": 1377, "bonded_neighbours_Å": {"Mo55": "H68 2.08, O65 2.14, C66 2.33, 10 Mo at 2.59 to 3.28", "Mo60": "O67 2.09, C66 2.61, 10 Mo at 2.67 to 3.28", "O65": "C66 1.38, Mo55 2.14", "O67": "C66 1.39, Mo60 2.09, Mo59 2.22", "H68": "Mo55 2.08"}, "bader_charges_e": {"Mo55": 0.32, "Mo60": 0.29, "O65": -1.06, "O67": -1.15, "H68": 0.11, "sum over the atoms from the gas": -1.24}, "work_function_eV": 4.66, "dipole_e_Å": 0.12, "other_bonds_since_the_reactants": "Mo55–C66, Mo59–O67 and Mo60–C66 formed"}, {"state": "the settled product", "bonded_neighbours_Å": {"Mo55": "O65 2.17, 10 Mo at 2.63 to 3.34", "Mo60": "O67 2.13, C66 2.26, 10 Mo at 2.65 to 3.34", "O65": "C66 1.36, Mo56 2.15, Mo55 2.17", "O67": "C66 1.36, Mo60 2.13, Mo59 2.18", "H68": "Mo54 1.95, Mo58 2.01, Mo53 2.03"}, "bader_charges_e": {"Mo55": 0.22, "Mo60": 0.28, "O65": -1.18, "O67": -1.18, "H68": -0.5}, "work_function_eV": 4.55, "dipole_e_Å": 0.18}]}], "rates": {"about": "Rates are by transition-state theory, from each named method's energies on r²SCAN+rVV10's structures, with a value for each temperature. The spread is the range of the methods' logarithms. rev-vdW-DF2 and optB88-vdW are close kin, so their agreement shows little. Gases are ideal, with their translation, rigid rotation, symmetry number and spin. Calculated vibrations are r²SCAN+rVV10's harmonic ones, of the whole molecule and of the surface's light atoms that it engages. A small imaginary one counts as real, and any under 50 cm⁻¹ is raised to that. Estimated vibrations come from a rule of ours, which turns a gas's rigid motions into soft vibrations and is fitted to calculated ones, so their prefactors are only typical ones. On 919 calculated states, most of them outside that fit, it misses the free energy's thermal part by 12% on average (about 13-fold in a rate at 280 °C), and by far more with bulky ligands, so it's shifted to match a like calculated state where there is one. Every site is taken to cover 0.2 nm², to match the calculated one, to ignore its neighbours and to trap each molecule that strikes it while it's empty. Desorption follows from that by detailed balance. “At once” marks a constant over kT/h, about 10¹³ s⁻¹, where this theory fails and no spread is given. A reaction's rate is how fast an unreacted site is converted for good, if that were its only reaction. A product can fall back until its by-product leaves, or until a further step uses it up, which is assumed to take a second. Only the time that a site spends unreacted is counted, so a rate can exceed that step's. An H atom that splits off an arriving molecule on a metal is assumed not to return. The rate includes the wait for a molecule, so it can't exceed the collisions, and methods that all reach that limit may still differ on the barrier. Tunnelling, other conformers and a weakly bound molecule's free gliding are left out, so the spread isn't the whole error. These are single steps on an ideal face, and not rates of growth.", "celsius": [150, 250, 350, 450], "gas_pressure_Pa": 10, "log10_collisions_with_a_site_per_second": [4.6, 4.5, 4.5, 4.5], "the_whole_molecule": {"vibrations": "calculated", "entropy_of_adsorption_J_per_mol_K_at_250_C_and_1_bar": -187, "desorption": {"log10_prefactor_per_second_at_250_C": 18.1, "arrhenius_activation_energy_eV_at_250_C": {"r²SCAN+rVV10": 1.89, "rev-vdW-DF2": 1.64, "optB88-vdW": 1.67}, "log10_rate_constant_per_second": {"r²SCAN+rVV10": [-4.4, -0.1, 2.8, 4.9], "rev-vdW-DF2": [-1.5, 2.3, 4.8, 6.6], "optB88-vdW": [-1.8, 2.1, 4.6, 6.4], "spread": [2.9, 2.4, 2.0, 1.7]}}, "log10_share_of_sites_taken_if_it_did_not_react": {"r²SCAN+rVV10": [0.0, 0.0, 0.0, -0.6], "rev-vdW-DF2": [0.0, 0.0, -0.5, -2.1], "optB88-vdW": [0.0, 0.0, -0.4, -2.0], "spread": [0.0, 0.0, 0.5, 1.5]}}, "reactions": [{"equation": "HCOOH → CHO₂* + H*, by C–H scission", "vibrations": "calculated", "over_its_transition_state_from_the_bound_molecule": {"log10_prefactor_per_second_at_250_C": 13.6, "arrhenius_activation_energy_eV_at_250_C": {"r²SCAN+rVV10": 0.3, "rev-vdW-DF2": 0.31, "optB88-vdW": 0.39}, "log10_rate_constant_per_second": {"r²SCAN+rVV10": [10.1, 10.8, 11.2, 11.6], "rev-vdW-DF2": [9.9, 10.6, 11.1, 11.5], "optB88-vdW": [9.0, 9.9, 10.5, 10.9], "spread": [1.1, 0.9, 0.7, 0.7]}}, "log10_reverse_rate_constant_per_second": {"r²SCAN+rVV10": [2.5, 4.5, 5.8, 6.8], "rev-vdW-DF2": [3.0, 4.9, 6.2, 7.1], "optB88-vdW": [3.0, 4.9, 6.2, 7.1], "spread": [0.5, 0.4, 0.4, 0.3]}, "log10_chance_that_a_colliding_molecule_reacts_before_it_leaves": {"r²SCAN+rVV10": [0.0, 0.0, 0.0, 0.0], "rev-vdW-DF2": [0.0, 0.0, 0.0, 0.0], "optB88-vdW": [0.0, 0.0, 0.0, 0.0], "spread": [0.0, 0.0, 0.0, 0.0]}, "log10_rate_per_site_per_second_if_it_were_the_only_reaction": {"r²SCAN+rVV10": [4.6, 4.5, 4.5, 4.5], "rev-vdW-DF2": [4.6, 4.5, 4.5, 4.5], "optB88-vdW": [4.6, 4.5, 4.5, 4.5], "spread": [0.0, 0.0, 0.0, 0.0]}}, {"equation": "HCOOH → O₂CH* + H*, by O–H scission", "vibrations": "calculated and estimated", "over_its_transition_state_from_the_bound_molecule": {"log10_prefactor_per_second_at_250_C": 13.2, "log10_rate_constant_per_second": {"r²SCAN+rVV10": [7.7, 8.8, 9.5, 10.0], "rev-vdW-DF2": [8.0, 9.0, 9.6, 10.1], "optB88-vdW": [7.0, 8.2, 9.0, 9.6], "spread": [1.0, 0.8, 0.6, 0.5]}}, "log10_rate_per_site_per_second_if_it_were_the_only_reaction": {"r²SCAN+rVV10": [4.6, 4.5, 4.5, 4.5], "rev-vdW-DF2": [4.6, 4.5, 4.5, 4.5], "optB88-vdW": [4.6, 4.5, 4.5, 4.5], "spread": [0.0, 0.0, 0.0, 0.0]}}]}, "run_times": ["placing of the adsorbate's starts, by geometry alone: 2 s on 4 vCPUs (Intel Xeon).", "relaxations with a learned potential, and not DFT, 2 runs (69 atoms): 1 to 17 s each on one shared H100.", "anneals by molecular dynamics, and relaxations with a learned potential, and not DFT, 3 runs (69 atoms): 25 to 53 s each on one shared H100.", "search for poses with the learned potential PET-MAD-S 1.6.0 and D3 (69 atoms): 538 s on 16 vCPUs (AMD EPYC).", "r²SCAN+rVV10 relaxation, with the learned potential PET-MAD choosing the steps, 9 runs (64 to 69 atoms): 103 to 344 s each on 16 vCPUs (AMD EPYC).", "r²SCAN+rVV10 single point, with a search for lower electronic states, 10 runs (64 to 69 atoms): 536 to 2,446 s each on 16 vCPUs (AMD EPYC, Intel Xeon).", "r²SCAN+rVV10 relaxation of a molecule in the DFT code, with the learned potential PET-MAD choosing the steps (5 atoms): 20 s on 8 vCPUs (AMD EPYC).", "r²SCAN+rVV10 single point of a molecule in the DFT code, with a search for lower electronic states (5 atoms): 20 s on 8 vCPUs (AMD EPYC).", "search for the step's paths with the learned potential PET-MAD and D3(BJ), 2 runs (69 atoms): 1,159 to 1,287 s each on 32 vCPUs (AMD EPYC).", "r²SCAN+rVV10 search for saddles and their ends in the DFT code, with the learned potential PET-MAD choosing the steps, 2 runs (69 atoms): 1,947 to 4,902 s each on 32 vCPUs (AMD EPYC, Intel Xeon).", "rev-vdW-DF2 single point of a molecule in the DFT code, with a search for lower electronic states (5 atoms): 15 s on 8 vCPUs (AMD EPYC).", "optB88-vdW single point of a molecule in the DFT code, with a search for lower electronic states (5 atoms): 12 s on 8 vCPUs (AMD EPYC).", "RPBE single point of a molecule in the DFT code, with a search for lower electronic states (5 atoms): 9 s on 8 vCPUs (AMD EPYC).", "rev-vdW-DF2 single point, with a search for lower electronic states, 3 runs (64 to 69 atoms): 249 to 777 s each on 16 vCPUs (AMD EPYC, Intel Xeon).", "optB88-vdW single point, with a search for lower electronic states, 3 runs (64 to 69 atoms): 317 to 1,409 s each on 16 vCPUs (AMD EPYC, Intel Xeon).", "RPBE single point, with a search for lower electronic states, 3 runs (64 to 69 atoms): 319 to 474 s each on 16 vCPUs (AMD EPYC, Intel Xeon).", "rev-vdW-DF2 single points on 3 structures in the DFT code, with a search for lower electronic states, 2 runs (69 atoms): 1,538 to 2,859 s each on 16 vCPUs (AMD EPYC, Intel Xeon).", "optB88-vdW single points on 3 structures in the DFT code, with a search for lower electronic states, 2 runs (69 atoms): 3,131 to 4,197 s each on 16 vCPUs (Intel Xeon).", "RPBE single points on 3 structures in the DFT code, with a search for lower electronic states, 2 runs (69 atoms): 975 to 1,199 s each on 16 vCPUs (AMD EPYC).", "r²SCAN+rVV10 force constants by finite differences in the DFT code, 4 runs (69 atoms): 1,599 to 4,359 s each on 16 vCPUs (AMD EPYC, Intel Xeon).", "r²SCAN+rVV10 force constants by finite differences in the DFT code (5 atoms): 75 s on 8 vCPUs (AMD EPYC)."]}